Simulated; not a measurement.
{"formula": "AgZnAl", "space_group": "P3m1", "property": "orbital make-up of the electronic states", "method": {"name": "r²SCAN, with Löwdin's projections of the states", "program": "our DFT code", "known_error": "In our tests on 61 crystals, our DFT code and VASP agreed within 0.05 eV on a centre and 1 point on a share nine times in ten, but another choice of orbitals often changes a share by 10 to 60% of itself, and typically moves a centre by 0.1 eV, or by 0.3 for an early metal's d and 0.7 for a metal's p."}, "notes": ["Our DFT code projects the states on free atoms' orbitals, made orthogonal by Löwdin's method, and our own script averages over energy, so counts and shares are approximate.", "A shell's centre is the mean energy of the middle 80% of its filled states, over all its element's atoms, and its marks are the means around their 10% and 90% points. Its count includes its share of the bonds, so a formally empty shell has one too.", "In our tests against measurement (in arXiv:1505.05245 and arXiv:2007.11150), r²SCAN put the d states of Zn and Cd 1.6 to 3.2 eV too high.", "Energies are from the Fermi level, and states are counted down to −12 eV, or −17 for Zn 3d and Al 3p. A shell may have gaps between its marks, so its centre is a mean and needn't be a level. Weight in a distant band can pull a mark far out, and the centre too.", "Densities of states are of both spins, and are converged to about 5%, except beside narrow peaks and in dips. Those at the Fermi level are averaged over about 0.1 eV, so beside a steep edge they take in its tail."], "caution": "Some of these results are doubtful; see the notes after them.", "values": {"filled_shells": {"Ag 4d": {"electrons_per_atom": 9.8, "centre_eV": -5.58, "lower_mark_eV": -6.9, "upper_mark_eV": -4.2}, "Zn 3d": {"electrons_per_atom": 10.0, "centre_eV": -7.83, "lower_mark_eV": -8.2, "upper_mark_eV": -7.2}, "Al 3p": {"electrons_per_atom": 2.6, "centre_eV": -4.21, "lower_mark_eV": -8.5, "upper_mark_eV": -0.8}}, "states_at_the_fermi_level_per_eV_per_atom": 0.29, "mean_states_per_eV_per_atom_in_ranges_from_the_fermi_level": {"−1.5 to 0 eV": 0.29, "−0.3 to 0 eV": 0.29, "0 to 0.3 eV": 0.28, "0 to 1.5 eV": 0.27}, "shares_at_the_fermi_level_percent": {"Al 3p": 32, "Ag 4d": 6, "Zn 3d": 1, "the rest": 62}, "states_at_the_fermi_level_per_eV_per_atom_of_its_element": {"Ag 4d": 0.051, "Zn 3d": 0.008, "Al 3p": 0.28}}, "structure": {"cell": {"a": 2.891, "c": 6.556}, "sites": [["Ag", "1a", 0, 0, 0], ["Zn", "1b", "1/3", "2/3", 0.3357], ["Al", "1c", "2/3", "1/3", 0.662]], "relaxed_in": "r²SCAN", "starting_structure": "a calculated one from the Alexandria database"}, "ground_state": {"method": "r²SCAN", "program": "our DFT code", "energy_above_hull_meV_per_atom": 36, "magnetic_order": "none"}, "notes_on_the_results": {"notes": ["Within 1.5 eV of the Fermi level the density of states, per eV and atom and averaged over about 0.1 eV, is highest (0.32) at +0.35 eV. Within 1.5 eV of the Fermi level it is lowest (0.23) at +1.10 eV.", "The rest of the states lies in shells that aren't named, such as most elements' outer s, or in no orbital, as between the atoms. At the Fermi level it is so large that the named shells are a poor description. Most metals' empty p shells aren't projected on, so their neighbours' counts and shares take in part of that weight."]}, "run_times": {"this_property": ["Our DFT code, r²SCAN single point with density of states (3 atoms, 1,176 k-points, 6,760-point k-mesh for the density of states): 36 s on 4 vCPUs (AMD EPYC)."]}}